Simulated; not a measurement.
{"formula": "NiCO3", "space_group": "Pnma", "property": "magnetic ground state among collinear orders", "method": {"name": "r²SCAN+U (U = 2.4 eV on Ni)", "program": "dft", "known_error": "On oxides and halides with a U in our tests, it told rightly whether a magnet has a net moment or is an antiferromagnet in 158 of 184, missed measured ordered moments by 0.3 μB on average, and gave an order to 10 of 11 that really have none. Its competing phases and elements may have used any of our builds. Put on one zero, their energies agreed within 0.13 meV per atom in nine of ten, but about one magnetic run in fifty ended in another state."}, "notes": ["The moments are spins alone, and a site's is that within a sphere whose radius is about 0.4 of its atom's shortest bond.", "In our tests on oxides of divalent Mn or Ni, the gap in r²SCAN with a U was mostly too narrow, by up to 1.8 eV."], "caution": "Some of these results are doubtful; see the notes after them.", "structure": {"cell": {"a": 5.804, "b": 7.394, "c": 4.357}, "sites": [["Ni", "4a", 0, 0, 0], ["C", "4c", 0.1335, 0.25, 0.4972], ["O", "4c", 0.0512, 0.25, 0.2249], ["O", "8d", 0.1808, 0.0995, 0.6317]], "relaxed_in": "r²SCAN+U (U = 2.4 eV on Ni)", "starting_structure": "a calculated one from the Open Quantum Materials Database"}, "values": {"magnetic_order": "antiferromagnetic", "kind_of_order_is_decided_in_this_method": true, "net_moment_μB_per_formula_unit": 0.0, "site_moments_μB": {"Ni": [1.72, -1.72]}, "list_of_orders": [{"order": "the ground state's order (spins opposed in none of the Ni–Ni pairs at 3.63 Å, all at 3.70 Å and none at 4.36 Å)", "energy_meV_per_magnetic_atom": -18.0}, {"order": "spins opposed in half of the Ni–Ni pairs at 3.63 Å, all at 3.70 Å and none at 4.36 Å", "energy_meV_per_magnetic_atom": -16.4}, {"order": "spins opposed in half of the Ni–Ni pairs at 3.63 Å, all at 3.70 Å and all at 4.36 Å", "energy_meV_per_magnetic_atom": -15.7}, {"order": "spins opposed in all of the Ni–Ni pairs at 3.63 Å, all at 3.70 Å and none at 4.36 Å", "energy_meV_per_magnetic_atom": -15.0}, {"order": "parallel spins", "energy_meV_per_magnetic_atom": 0}]}, "ground_state": {"method": "r²SCAN+U", "program": "dft", "energy_above_hull_meV_per_atom": 56}, "notes_on_the_results": {"notes": ["By their coarse meshes of k-points, the list's energies can be several meV off.", "The crystal lies 56 meV per atom above another structure of this formula, a measured one (COD 9007712) in space group R-3c.", "Spins are parallel out to 3.63 Å, and opposed in all of the Ni–Ni pairs at 3.70 Å and in none at 4.36 Å. The spins form alternating (010) layers, 3.7 Å apart.", "This is the lowest state found from 18 collinear starts. The list's distances and energies, per Ni, are from rougher runs with fewer k-points, on the structure relaxed from parallel spins. With the full k-points, and relaxed only where that promised a gain, this state lies 18.0 meV per Ni below parallel spins. Relaxing this order promised next to no gain, so its structure is the one to which the parallel start relaxed. The list leaves out further states, from −10.3 up."]}}